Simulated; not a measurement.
{"material": "amorphous Hf₀.₆La₀.₄O₁.₅₄N₀.₁₇ on 4H-SiC", "family": "amorphous insulators on GaN and silicon carbide", "design": {"channel": "4H-SiC", "host": "Hf", "guest": "La", "share": 0.4, "nitrogen": 0.1}, "what": "one periodic stack of amorphous Hf₀.₆La₀.₄O₁.₅₄N₀.₁₇ and 4H-SiC(0001), with two interfaces", "formula": "Hf20La13C120H24N7O61Si120", "method": "Quenched from the melt with the learned potential PET-MAD, and partly relaxed in r²SCAN with the channel's inner planes held. The barriers use this stack's line-up, HSE06 edges for the channel, and dielectric-dependent PBE0 edges for the vibrating glass. The channel is two mirrored halves, whose backs are capped with hydrogen and face each other across a gap.", "check_against_measurements": {"summary": "Barriers for holes were compared with 18 photoemission values from three groups, mostly of simple oxides on GaN. A change of insulator within one group's values was 0.63 eV off, against 1.03 eV for predicting no change, but among the metal oxides alone it was hardly better than predicting no change. Barriers for electrons failed the same check (1.6 eV off, no better than no change), and oxynitrides, the interface's own dipole and the other properties are unchecked.", "properties": {"barrier for holes": {"bar": "missed, with an error in a change of 0.63 eV, where 0.5 was allowed and predicting no change gives 1.03", "least_change_taken_as_resolved": "0.65 eV"}}, "failed": {"barrier for electrons": "an error in a change of 1.63 eV, against a bar of 0.50 and 1.60 for predicting no change"}}, "known_limit": "Against 12 measured cases on GaN and SiC, ten of this method's conduction edges were within about 0.8 eV, as often high as low. MgO's was about 3 eV too low, and that of an oxide of Al and Ti 1.5 eV too high. So a change in the barrier for electrons between insulators was no better than predicting none.", "caveats": ["By our own rule, a cell is partly crystallised if its cations' strongest Bragg peak is over half a perfect crystal's. Glassy ones have 0.15 to 0.4 of it, and some lie between.", "The hybrid's gaps of these glasses can miss those of real films by about 2 eV either way. Silica's is 9.9 eV against a measured 8.9 (Afanas'ev and Stesmans, 2000), and MgO's barriers on GaN are 2.3 eV for holes and 0.1 for electrons, against a measured 1.2 and 2.8 (Supardan and colleagues, 2019)."], "against_photoemission": "This very pair wasn't compared. In the check's HfO₂ on 4H-SiC, the insulator's conduction edge over the channel's valence edge is 0.23 eV above one group's measured value, and the barrier for holes is 0.57 eV above one group's measured value. Nitrogen moves the valence edge, and this design may miss by another amount.", "quench_ps": 13.8, "partly_crystallised": false, "strongest_bragg_peak_of_the_cations": 0.428, "barriers_ev": {"electrons": 0.354, "holes": 1.348}, "r2scan_gap_at_one_k_point_ev": 2.503, "largest_force_left_ev_angstrom": 0.103, "structure_from_learned_potential": {"lattice_angstrom": [[9.228, 5.328, 0.0], [-9.228, 5.328, 0.0], [0.0, 0.0, 44.934]], "sites_fractional": [["Si", 0.0016, 0.5013, 0.6098], ["Si", 0.1639, 0.8326, 0.6085], ["Si", 0.9999, 0.0, 0.609], ["Si", 0.168, 0.3363, 0.6095], ["Si", 0.3351, 0.6687, 0.6087], ["Si", 0.3332, 0.1638, 0.6111], ["Si", 0.5013, 0.5011, 0.6093], ["Si", 0.6695, 0.8362, 0.6087], ["Si", 0.5014, 0.0014, 0.6113], ["Si", 0.6668, 0.3349, 0.6106], ["Si", 0.8342, 0.6679, 0.6091], ["Si", 0.8339, 0.1711, 0.6109], ["C", 0.1674, 0.6661, 0.5957], ["C", 0.3339, 0.9997, 0.596], ["C", 0.1677, 0.1681, 0.5967], ["C", 0.3344, 0.5011, 0.5957], ["C", 0.5017, 0.8346, 0.5959], ["C", 0.4995, 0.3331, 0.5967], ["C", 0.6671, 0.6679, 0.5955], ["C", 0.8345, 0.0036, 0.596], ["C", 0.6671, 0.1689, 0.5963], ["C", 0.8347, 0.5009, 0.5963], ["C", 0.9984, 0.8345, 0.5948], ["C", 0.0012, 0.3352, 0.5959], ["Si", 0.1667, 0.6663, 0.5536], ["Si", 0.3339, 0.0004, 0.5542], ["Si", 0.1669, 0.1668, 0.5541], ["Si", 0.3334, 0.5, 0.5536], ["Si", 0.5002, 0.8338, 0.5538], ["Si", 0.4998, 0.3328, 0.5542], ["Si", 0.6667, 0.6668, 0.5536], ["Si", 0.8334, 0.0008, 0.5538], ["Si", 0.6666, 0.1671, 0.5543], ["Si", 0.8336, 0.4998, 0.554], ["Si", 0.9996, 0.8337, 0.5534], ["Si", 0.9999, 0.3335, 0.5539], ["C", 0.1667, 0.5, 0.54], ["C", 0.3333, 0.8333, 0.54], ["C", 0.1667, 1.0, 0.54], ["C", 0.3333, 0.3333, 0.54], ["C", 0.5, 0.6667, 0.54], ["C", 0.5, 0.1667, 0.54], ["C", 0.6667, 0.5, 0.54], ["C", 0.8333, 0.8333, 0.54], ["C", 0.6667, 1.0, 0.54], ["C", 0.8333, 0.3333, 0.54], ["C", 0.0, 0.6667, 0.54], ["C", 0.0, 0.1667, 0.54], ["Si", 0.1667, 0.5, 0.4978], ["Si", 0.3333, 0.8333, 0.4978], ["Si", 0.1667, 1.0, 0.4978], ["Si", 0.3333, 0.3333, 0.4978], ["Si", 0.5, 0.6667, 0.4978], ["Si", 0.5, 0.1667, 0.4978], ["Si", 0.6667, 0.5, 0.4978], ["Si", 0.8333, 0.8333, 0.4978], ["Si", 0.6667, 1.0, 0.4978], ["Si", 0.8333, 0.3333, 0.4978], ["Si", 0.0, 0.6667, 0.4978], ["Si", 0.0, 0.1667, 0.4978], ["C", 0.1667, 0.6667, 0.4838], ["C", 0.3333, 0.0, 0.4838], ["C", 0.1667, 0.1667, 0.4838], ["C", 0.3333, 0.5, 0.4838], ["C", 0.5, 0.8333, 0.4838], ["C", 0.5, 0.3333, 0.4838], ["C", 0.6667, 0.6667, 0.4838], ["C", 0.8333, 0.0, 0.4838], ["C", 0.6667, 0.1667, 0.4838], ["C", 0.8333, 0.5, 0.4838], ["C", 0.0, 0.8333, 0.4838], ["C", 0.0, 0.3333, 0.4838], ["Si", 0.1667, 0.6667, 0.4418], ["Si", 0.3333, 0.0, 0.4418], ["Si", 0.1667, 0.1667, 0.4418], ["Si", 0.3333, 0.5, 0.4418], ["Si", 0.5, 0.8333, 0.4418], ["Si", 0.5, 0.3333, 0.4418], ["Si", 0.6667, 0.6667, 0.4418], ["Si", 0.8333, 0.0, 0.4418], ["Si", 0.6667, 0.1667, 0.4418], ["Si", 0.8333, 0.5, 0.4418], ["Si", 0.0, 0.8333, 0.4418], ["Si", 0.0, 0.3333, 0.4418], ["C", 1.0, 0.5, 0.4279], ["C", 0.1667, 0.8333, 0.4279], ["C", 0.0, 0.0, 0.4279], ["C", 0.1667, 0.3333, 0.4279], ["C", 0.3333, 0.6667, 0.4279], ["C", 0.3333, 0.1667, 0.4279], ["C", 0.5, 0.5, 0.4279], ["C", 0.6667, 0.8333, 0.4279], ["C", 0.5, 1.0, 0.4279], ["C", 0.6667, 0.3333, 0.4279], ["C", 0.8333, 0.6667, 0.4279], ["C", 0.8333, 0.1667, 0.4279], ["Si", 1.0, 0.5, 0.3857], ["Si", 0.1667, 0.8333, 0.3857], ["Si", 0.0, 0.0, 0.3857], ["Si", 0.1667, 0.3333, 0.3857], ["Si", 0.3333, 0.6667, 0.3857], ["Si", 0.3333, 0.1667, 0.3857], ["Si", 0.5, 0.5, 0.3857], ["Si", 0.6667, 0.8333, 0.3857], ["Si", 0.5, 1.0, 0.3857], ["Si", 0.6667, 0.3333, 0.3857], ["Si", 0.8333, 0.6667, 0.3857], ["Si", 0.8333, 0.1667, 0.3857], ["C", 0.1667, 0.6667, 0.3717], ["C", 0.3333, 0.0, 0.3717], ["C", 0.1667, 0.1667, 0.3717], ["C", 0.3333, 0.5, 0.3717], ["C", 0.5, 0.8333, 0.3717], ["C", 0.5, 0.3333, 0.3717], ["C", 0.6667, 0.6667, 0.3717], ["C", 0.8333, 0.0, 0.3717], ["C", 0.6667, 0.1667, 0.3717], ["C", 0.8333, 0.5, 0.3717], ["C", 0.0, 0.8333, 0.3717], ["C", 0.0, 0.3333, 0.3717], ["H", 0.1667, 0.6667, 0.3479], ["H", 0.3333, 0.0, 0.3479], ["H", 0.1667, 0.1667, 0.3479], ["H", 0.3333, 0.5, 0.3479], ["H", 0.5, 0.8333, 0.3479], ["H", 0.5, 0.3333, 0.3479], ["H", 0.6667, 0.6667, 0.3479], ["H", 0.8333, 0.0, 0.3479], ["H", 0.6667, 0.1667, 0.3479], ["H", 0.8333, 0.5, 0.3479], ["H", 0.0, 0.8333, 0.3479], ["H", 0.0, 0.3333, 0.3479], ["Si", 0.0046, 0.5055, 0.0009], ["Si", 0.1651, 0.8321, 0.9998], ["Si", 0.0024, 0.0046, 0.998], ["Si", 0.1708, 0.3386, 0.0014], ["Si", 0.3366, 0.6701, 0.0009], ["Si", 0.3312, 0.1654, 0.001], ["Si", 0.5001, 0.5051, 0.0025], ["Si", 0.6682, 0.8415, 0.0008], ["Si", 0.4967, 0.0006, 0.9994], ["Si", 0.6656, 0.3357, 0.9968], ["Si", 0.8302, 0.6712, 0.9996], ["Si", 0.8384, 0.176, 0.9969], ["C", 0.1694, 0.6702, 0.0146], ["C", 0.3309, 0.9992, 0.014], ["C", 0.1658, 0.1678, 0.014], ["C", 0.335, 0.5037, 0.0153], ["C", 0.5015, 0.8378, 0.0145], ["C", 0.5007, 0.3357, 0.0135], ["C", 0.6668, 0.6722, 0.0144], ["C", 0.8374, 0.0077, 0.0124], ["C", 0.6677, 0.1702, 0.0118], ["C", 0.8325, 0.5032, 0.0124], ["C", 0.9992, 0.8364, 0.0129], ["C", 0.0016, 0.3371, 0.014], ["Si", 0.1672, 0.6674, 0.0563], ["Si", 0.3328, 0.9995, 0.056], ["Si", 0.1658, 0.1662, 0.0561], ["Si", 0.3334, 0.5006, 0.0568], ["Si", 0.5003, 0.8344, 0.0562], ["Si", 0.5006, 0.3335, 0.0559], ["Si", 0.6669, 0.6678, 0.0564], ["Si", 0.8345, 0.0021, 0.0553], ["Si", 0.6673, 0.1676, 0.0549], ["Si", 0.8327, 0.5002, 0.0554], ["Si", 0.9999, 0.8342, 0.0556], ["Si", 0.9996, 0.3334, 0.056], ["C", 0.1667, 0.5, 0.0699], ["C", 0.3333, 0.8333, 0.0699], ["C", 0.1667, 1.0, 0.0699], ["C", 0.3333, 0.3333, 0.0699], ["C", 0.5, 0.6667, 0.0699], ["C", 0.5, 0.1667, 0.0699], ["C", 0.6667, 0.5, 0.0699], ["C", 0.8333, 0.8333, 0.0699], ["C", 0.6667, 1.0, 0.0699], ["C", 0.8333, 0.3333, 0.0699], ["C", 0.0, 0.6667, 0.0699], ["C", 0.0, 0.1667, 0.0699], ["Si", 0.1667, 0.5, 0.1121], ["Si", 0.3333, 0.8333, 0.1121], ["Si", 0.1667, 1.0, 0.1121], ["Si", 0.3333, 0.3333, 0.1121], ["Si", 0.5, 0.6667, 0.1121], ["Si", 0.5, 0.1667, 0.1121], ["Si", 0.6667, 0.5, 0.1121], ["Si", 0.8333, 0.8333, 0.1121], ["Si", 0.6667, 1.0, 0.1121], ["Si", 0.8333, 0.3333, 0.1121], ["Si", 0.0, 0.6667, 0.1121], ["Si", 0.0, 0.1667, 0.1121], ["C", 0.1667, 0.6667, 0.1261], ["C", 0.3333, 0.0, 0.1261], ["C", 0.1667, 0.1667, 0.1261], ["C", 0.3333, 0.5, 0.1261], ["C", 0.5, 0.8333, 0.1261], ["C", 0.5, 0.3333, 0.1261], ["C", 0.6667, 0.6667, 0.1261], ["C", 0.8333, 0.0, 0.1261], ["C", 0.6667, 0.1667, 0.1261], ["C", 0.8333, 0.5, 0.1261], ["C", 0.0, 0.8333, 0.1261], ["C", 0.0, 0.3333, 0.1261], ["Si", 0.1667, 0.6667, 0.1681], ["Si", 0.3333, 0.0, 0.1681], ["Si", 0.1667, 0.1667, 0.1681], ["Si", 0.3333, 0.5, 0.1681], ["Si", 0.5, 0.8333, 0.1681], ["Si", 0.5, 0.3333, 0.1681], ["Si", 0.6667, 0.6667, 0.1681], ["Si", 0.8333, 0.0, 0.1681], ["Si", 0.6667, 0.1667, 0.1681], ["Si", 0.8333, 0.5, 0.1681], ["Si", 0.0, 0.8333, 0.1681], ["Si", 0.0, 0.3333, 0.1681], ["C", 1.0, 0.5, 0.182], ["C", 0.1667, 0.8333, 0.182], ["C", 0.0, 0.0, 0.182], ["C", 0.1667, 0.3333, 0.182], ["C", 0.3333, 0.6667, 0.182], ["C", 0.3333, 0.1667, 0.182], ["C", 0.5, 0.5, 0.182], ["C", 0.6667, 0.8333, 0.182], ["C", 0.5, 1.0, 0.182], ["C", 0.6667, 0.3333, 0.182], ["C", 0.8333, 0.6667, 0.182], ["C", 0.8333, 0.1667, 0.182], ["Si", 1.0, 0.5, 0.2241], ["Si", 0.1667, 0.8333, 0.2241], ["Si", 0.0, 0.0, 0.2241], ["Si", 0.1667, 0.3333, 0.2241], ["Si", 0.3333, 0.6667, 0.2241], ["Si", 0.3333, 0.1667, 0.2241], ["Si", 0.5, 0.5, 0.2241], ["Si", 0.6667, 0.8333, 0.2241], ["Si", 0.5, 1.0, 0.2241], ["Si", 0.6667, 0.3333, 0.2241], ["Si", 0.8333, 0.6667, 0.2241], ["Si", 0.8333, 0.1667, 0.2241], ["C", 0.1667, 0.6667, 0.2382], ["C", 0.3333, 0.0, 0.2382], ["C", 0.1667, 0.1667, 0.2382], ["C", 0.3333, 0.5, 0.2382], ["C", 0.5, 0.8333, 0.2382], ["C", 0.5, 0.3333, 0.2382], ["C", 0.6667, 0.6667, 0.2382], ["C", 0.8333, 0.0, 0.2382], ["C", 0.6667, 0.1667, 0.2382], ["C", 0.8333, 0.5, 0.2382], ["C", 0.0, 0.8333, 0.2382], ["C", 0.0, 0.3333, 0.2382], ["H", 0.1667, 0.6667, 0.262], ["H", 0.3333, 0.0, 0.262], ["H", 0.1667, 0.1667, 0.262], ["H", 0.3333, 0.5, 0.262], ["H", 0.5, 0.8333, 0.262], ["H", 0.5, 0.3333, 0.262], ["H", 0.6667, 0.6667, 0.262], ["H", 0.8333, 0.0, 0.262], ["H", 0.6667, 0.1667, 0.262], ["H", 0.8333, 0.5, 0.262], ["H", 0.0, 0.8333, 0.262], ["H", 0.0, 0.3333, 0.262], ["Hf", 0.5258, 0.2338, 0.8298], ["O", 0.8328, 0.6739, 0.6453], ["O", 0.9386, 0.0958, 0.8981], ["La", 0.7128, 0.4788, 0.7643], ["O", 0.3496, 0.0597, 0.8436], ["O", 0.5006, 0.2689, 0.7881], ["La", 0.0301, 0.022, 0.7402], ["Hf", 0.1772, 0.5275, 0.6771], ["O", 0.7605, 0.3307, 0.8941], ["Hf", 0.6696, 0.0189, 0.6751], ["O", 0.0372, 0.3833, 0.9123], ["O", 0.1473, 0.7492, 0.8262], ["O", 0.5044, 0.5124, 0.9647], ["O", 0.1509, 0.9103, 0.9041], ["O", 0.4103, 0.1341, 0.7142], ["O", 0.2596, 0.4447, 0.7982], ["O", 0.0098, 0.3494, 0.6983], ["O", 0.1593, 0.2725, 0.8502], ["O", 0.7872, 0.92, 0.7619], ["O", 0.026, 0.8396, 0.7023], ["Hf", 0.6437, 0.6883, 0.935], ["O", 0.1685, 0.3435, 0.6468], ["O", 0.6754, 0.3474, 0.6472], ["O", 0.3408, 0.6669, 0.965], ["O", 0.4883, 0.793, 0.821], ["Hf", 0.1143, 0.2342, 0.806], ["La", 0.3005, 0.9343, 0.6792], ["Hf", 0.3395, 0.3742, 0.8737], ["O", 0.1815, 0.6826, 0.7005], ["Hf", 0.0397, 0.2173, 0.9355], ["O", 0.7215, 0.2327, 0.7627], ["La", 0.6391, 0.0136, 0.9297], ["O", 0.4845, 0.989, 0.9633], ["O", 0.6791, 0.6936, 0.6998], ["Hf", 0.8565, 0.9298, 0.868], ["N", 0.5141, 0.3934, 0.8506], ["Hf", 0.6148, 0.7839, 0.7403], ["O", 0.5035, 0.8646, 0.7617], ["Hf", 0.0039, 0.8253, 0.935], ["O", 0.0157, 0.5129, 0.9646], ["O", 0.9785, 0.217, 0.7708], ["Hf", 0.9158, 0.3293, 0.7439], ["O", 0.3375, 0.6619, 0.6462], ["Hf", 0.8526, 0.4025, 0.9347], ["N", 0.5081, 0.9962, 0.6488], ["Hf", 0.205, 0.8836, 0.863], ["La", 0.9903, 0.8079, 0.8015], ["O", 0.68, 0.7422, 0.8547], ["N", 0.6598, 0.3391, 0.9574], ["O", 0.9066, 0.0709, 0.8295], ["O", 0.3295, 0.1564, 0.6474], ["Hf", 0.0191, 0.1723, 0.6742], ["La", 0.8932, 0.2554, 0.8668], ["O", 0.824, 0.7949, 0.9078], ["La", 0.7129, 0.0363, 0.7977], ["O", 0.3316, 0.8105, 0.8807], ["O", 0.0099, 0.007, 0.96], ["Hf", 0.8214, 0.3554, 0.6757], ["La", 0.4446, 0.0627, 0.7561], ["O", 0.8185, 0.6866, 0.9628], ["O", 0.2, 0.8398, 0.7584], ["O", 0.5813, 0.504, 0.9097], ["O", 0.291, 0.284, 0.9136], ["O", 0.7629, 0.5875, 0.8106], ["O", 0.7063, 0.2206, 0.8302], ["La", 0.5218, 0.5766, 0.8138], ["O", 0.8527, 0.9925, 0.6958], ["N", 0.8387, 0.1806, 0.649], ["O", 0.1459, 0.8204, 0.6438], ["N", 0.8555, 0.1926, 0.9575], ["O", 0.8542, 0.4819, 0.7125], ["O", 0.3328, 0.1659, 0.9649], ["O", 0.3462, 0.523, 0.6961], ["N", 0.0192, 0.5245, 0.7623], ["La", 0.7572, 0.5642, 0.8729], ["O", 0.9466, 0.6142, 0.916], ["Hf", 0.515, 0.6709, 0.673], ["O", 0.1432, 0.0833, 0.7883], ["O", 0.5362, 0.7626, 0.9118], ["La", 0.2541, 0.6708, 0.7902], ["O", 0.6754, 0.8373, 0.6463], ["O", 0.7141, 0.1836, 0.7023], ["O", 0.9931, 0.9974, 0.6463], ["Hf", 0.5015, 0.7883, 0.8661], ["Hf", 0.4673, 0.3352, 0.9415], ["O", 0.0055, 0.4959, 0.6473], ["O", 0.992, 0.8591, 0.8533], ["O", 0.6691, 0.8463, 0.964], ["Hf", 0.8704, 0.8184, 0.6762], ["O", 0.1485, 0.8152, 0.9631], ["O", 0.5351, 0.8357, 0.7007], ["O", 0.5623, 0.6019, 0.7612], ["N", 0.1591, 0.1862, 0.7044], ["O", 0.3769, 0.5685, 0.8648], ["Hf", 0.0379, 0.6808, 0.7321], ["O", 0.6859, 0.9898, 0.8715], ["La", 0.3898, 0.3113, 0.6876], ["La", 0.2111, 0.6553, 0.9274], ["O", 0.5017, 0.5104, 0.646], ["O", 0.1821, 0.3428, 0.9654], ["O", 0.8948, 0.7192, 0.7543]]}, "structure_after_r2scan": {"lattice_angstrom": [[9.228, 5.328, 0.0], [-9.228, 5.328, 0.0], [0.0, 0.0, 44.934]], "sites_fractional": [["Si", 0.0007, 0.4991, 0.6099], ["Si", 0.1625, 0.8306, 0.6088], ["Si", 0.9986, 0.9969, 0.6089], ["Si", 0.1669, 0.3337, 0.6095], ["Si", 0.3337, 0.6663, 0.609], ["Si", 0.3318, 0.1617, 0.6113], ["Si", 0.4999, 0.4979, 0.6095], ["Si", 0.6682, 0.8335, 0.6086], ["Si", 0.5004, 0.9993, 0.6117], ["Si", 0.6655, 0.3324, 0.6105], ["Si", 0.8327, 0.665, 0.609], ["Si", 0.8328, 0.1682, 0.6109], ["C", 0.1665, 0.6647, 0.5959], ["C", 0.3328, 0.9978, 0.5963], ["C", 0.1664, 0.1657, 0.5968], ["C", 0.3334, 0.499, 0.5959], ["C", 0.5005, 0.8324, 0.5961], ["C", 0.4984, 0.3308, 0.5968], ["C", 0.6658, 0.6653, 0.5956], ["C", 0.8334, 0.0009, 0.596], ["C", 0.666, 0.1667, 0.5964], ["C", 0.8337, 0.4987, 0.5963], ["C", 0.9975, 0.832, 0.5948], ["C", 0.0004, 0.3332, 0.596], ["Si", 0.1666, 0.666, 0.5538], ["Si", 0.3338, 0.0001, 0.5543], ["Si", 0.1667, 0.1664, 0.5542], ["Si", 0.3332, 0.4997, 0.5538], ["Si", 0.5, 0.8334, 0.554], ["Si", 0.4996, 0.3323, 0.5543], ["Si", 0.6664, 0.6664, 0.5537], ["Si", 0.8332, 0.0004, 0.5539], ["Si", 0.6663, 0.1666, 0.5544], ["Si", 0.8335, 0.4995, 0.554], ["Si", 0.9994, 0.8333, 0.5534], ["Si", 0.9997, 0.3332, 0.554], ["C", 0.1667, 0.5, 0.54], ["C", 0.3333, 0.8333, 0.54], ["C", 0.1667, 1.0, 0.54], ["C", 0.3333, 0.3333, 0.54], ["C", 0.5, 0.6667, 0.54], ["C", 0.5, 0.1667, 0.54], ["C", 0.6667, 0.5, 0.54], ["C", 0.8333, 0.8333, 0.54], ["C", 0.6667, 1.0, 0.54], ["C", 0.8333, 0.3333, 0.54], ["C", 0.0, 0.6667, 0.54], ["C", 0.0, 0.1667, 0.54], ["Si", 0.1667, 0.5, 0.4978], ["Si", 0.3333, 0.8333, 0.4978], ["Si", 0.1667, 1.0, 0.4978], ["Si", 0.3333, 0.3333, 0.4978], ["Si", 0.5, 0.6667, 0.4978], ["Si", 0.5, 0.1667, 0.4978], ["Si", 0.6667, 0.5, 0.4978], ["Si", 0.8333, 0.8333, 0.4978], ["Si", 0.6667, 1.0, 0.4978], ["Si", 0.8333, 0.3333, 0.4978], ["Si", 0.0, 0.6667, 0.4978], ["Si", 0.0, 0.1667, 0.4978], ["C", 0.1667, 0.6667, 0.4838], ["C", 0.3333, 0.0, 0.4838], ["C", 0.1667, 0.1667, 0.4838], ["C", 0.3333, 0.5, 0.4838], ["C", 0.5, 0.8333, 0.4838], ["C", 0.5, 0.3333, 0.4838], ["C", 0.6667, 0.6667, 0.4838], ["C", 0.8333, 0.0, 0.4838], ["C", 0.6667, 0.1667, 0.4838], ["C", 0.8333, 0.5, 0.4838], ["C", 0.0, 0.8333, 0.4838], ["C", 0.0, 0.3333, 0.4838], ["Si", 0.1667, 0.6667, 0.4418], ["Si", 0.3333, 0.0, 0.4418], ["Si", 0.1667, 0.1667, 0.4418], ["Si", 0.3333, 0.5, 0.4418], ["Si", 0.5, 0.8333, 0.4418], ["Si", 0.5, 0.3333, 0.4418], ["Si", 0.6667, 0.6667, 0.4418], ["Si", 0.8333, 0.0, 0.4418], ["Si", 0.6667, 0.1667, 0.4418], ["Si", 0.8333, 0.5, 0.4418], ["Si", 0.0, 0.8333, 0.4418], ["Si", 0.0, 0.3333, 0.4418], ["C", 1.0, 0.5, 0.4279], ["C", 0.1667, 0.8333, 0.4279], ["C", 0.0, 0.0, 0.4279], ["C", 0.1667, 0.3333, 0.4279], ["C", 0.3333, 0.6667, 0.4279], ["C", 0.3333, 0.1667, 0.4279], ["C", 0.5, 0.5, 0.4279], ["C", 0.6667, 0.8333, 0.4279], ["C", 0.5, 1.0, 0.4279], ["C", 0.6667, 0.3333, 0.4279], ["C", 0.8333, 0.6667, 0.4279], ["C", 0.8333, 0.1667, 0.4279], ["Si", 1.0, 0.5, 0.3857], ["Si", 0.1667, 0.8333, 0.3857], ["Si", 0.0, 0.0, 0.3857], ["Si", 0.1667, 0.3333, 0.3857], ["Si", 0.3333, 0.6667, 0.3857], ["Si", 0.3333, 0.1667, 0.3857], ["Si", 0.5, 0.5, 0.3857], ["Si", 0.6667, 0.8333, 0.3857], ["Si", 0.5, 1.0, 0.3857], ["Si", 0.6667, 0.3333, 0.3857], ["Si", 0.8333, 0.6667, 0.3857], ["Si", 0.8333, 0.1667, 0.3857], ["C", 0.1667, 0.6667, 0.3717], ["C", 0.3333, 0.0, 0.3717], ["C", 0.1667, 0.1667, 0.3717], ["C", 0.3333, 0.5, 0.3717], ["C", 0.5, 0.8333, 0.3717], ["C", 0.5, 0.3333, 0.3717], ["C", 0.6667, 0.6667, 0.3717], ["C", 0.8333, 0.0, 0.3717], ["C", 0.6667, 0.1667, 0.3717], ["C", 0.8333, 0.5, 0.3717], ["C", 0.0, 0.8333, 0.3717], ["C", 0.0, 0.3333, 0.3717], ["H", 0.1667, 0.6667, 0.3479], ["H", 0.3333, 0.0, 0.3479], ["H", 0.1667, 0.1667, 0.3479], ["H", 0.3333, 0.5, 0.3479], ["H", 0.5, 0.8333, 0.3479], ["H", 0.5, 0.3333, 0.3479], ["H", 0.6667, 0.6667, 0.3479], ["H", 0.8333, 0.0, 0.3479], ["H", 0.6667, 0.1667, 0.3479], ["H", 0.8333, 0.5, 0.3479], ["H", 0.0, 0.8333, 0.3479], ["H", 0.0, 0.3333, 0.3479], ["Si", 0.0021, 0.5016, 0.0007], ["Si", 0.1644, 0.8295, 0.0003], ["Si", 0.0025, 0.0034, 0.9995], ["Si", 0.17, 0.3366, 0.0015], ["Si", 0.3344, 0.6682, 0.9998], ["Si", 0.3301, 0.1623, 0.0016], ["Si", 0.4988, 0.5016, 0.0026], ["Si", 0.667, 0.8353, 0.0005], ["Si", 0.4983, 0.9994, 0.9991], ["Si", 0.6644, 0.333, 0.9979], ["Si", 0.8322, 0.6682, 0.9999], ["Si", 0.8379, 0.1714, 0.9969], ["C", 0.1674, 0.6669, 0.0144], ["C", 0.3312, 0.9965, 0.0141], ["C", 0.1658, 0.1667, 0.0146], ["C", 0.3346, 0.5028, 0.015], ["C", 0.5009, 0.8346, 0.0139], ["C", 0.4989, 0.333, 0.0141], ["C", 0.6672, 0.6682, 0.0143], ["C", 0.8354, 0.003, 0.0125], ["C", 0.6681, 0.1679, 0.0123], ["C", 0.8325, 0.5011, 0.0129], ["C", 0.9993, 0.8349, 0.0134], ["C", 0.001, 0.3347, 0.014], ["Si", 0.167, 0.6667, 0.0561], ["Si", 0.3329, 0.9988, 0.056], ["Si", 0.1659, 0.1661, 0.0563], ["Si", 0.3334, 0.5007, 0.0565], ["Si", 0.5001, 0.8336, 0.0558], ["Si", 0.5001, 0.333, 0.0561], ["Si", 0.6669, 0.667, 0.0563], ["Si", 0.8338, 0.0012, 0.0554], ["Si", 0.6675, 0.1671, 0.0549], ["Si", 0.8328, 0.4999, 0.0555], ["Si", 0.9998, 0.8337, 0.0558], ["Si", 0.9994, 0.3331, 0.0558], ["C", 0.1667, 0.5, 0.0699], ["C", 0.3333, 0.8333, 0.0699], ["C", 0.1667, 1.0, 0.0699], ["C", 0.3333, 0.3333, 0.0699], ["C", 0.5, 0.6667, 0.0699], ["C", 0.5, 0.1667, 0.0699], ["C", 0.6667, 0.5, 0.0699], ["C", 0.8333, 0.8333, 0.0699], ["C", 0.6667, 1.0, 0.0699], ["C", 0.8333, 0.3333, 0.0699], ["C", 0.0, 0.6667, 0.0699], ["C", 0.0, 0.1667, 0.0699], ["Si", 0.1667, 0.5, 0.1121], ["Si", 0.3333, 0.8333, 0.1121], ["Si", 0.1667, 1.0, 0.1121], ["Si", 0.3333, 0.3333, 0.1121], ["Si", 0.5, 0.6667, 0.1121], ["Si", 0.5, 0.1667, 0.1121], ["Si", 0.6667, 0.5, 0.1121], ["Si", 0.8333, 0.8333, 0.1121], ["Si", 0.6667, 1.0, 0.1121], ["Si", 0.8333, 0.3333, 0.1121], ["Si", 0.0, 0.6667, 0.1121], ["Si", 0.0, 0.1667, 0.1121], ["C", 0.1667, 0.6667, 0.1261], ["C", 0.3333, 0.0, 0.1261], ["C", 0.1667, 0.1667, 0.1261], ["C", 0.3333, 0.5, 0.1261], ["C", 0.5, 0.8333, 0.1261], ["C", 0.5, 0.3333, 0.1261], ["C", 0.6667, 0.6667, 0.1261], ["C", 0.8333, 0.0, 0.1261], ["C", 0.6667, 0.1667, 0.1261], ["C", 0.8333, 0.5, 0.1261], ["C", 0.0, 0.8333, 0.1261], ["C", 0.0, 0.3333, 0.1261], ["Si", 0.1667, 0.6667, 0.1681], ["Si", 0.3333, 0.0, 0.1681], ["Si", 0.1667, 0.1667, 0.1681], ["Si", 0.3333, 0.5, 0.1681], ["Si", 0.5, 0.8333, 0.1681], ["Si", 0.5, 0.3333, 0.1681], ["Si", 0.6667, 0.6667, 0.1681], ["Si", 0.8333, 0.0, 0.1681], ["Si", 0.6667, 0.1667, 0.1681], ["Si", 0.8333, 0.5, 0.1681], ["Si", 0.0, 0.8333, 0.1681], ["Si", 0.0, 0.3333, 0.1681], ["C", 1.0, 0.5, 0.182], ["C", 0.1667, 0.8333, 0.182], ["C", 0.0, 0.0, 0.182], ["C", 0.1667, 0.3333, 0.182], ["C", 0.3333, 0.6667, 0.182], ["C", 0.3333, 0.1667, 0.182], ["C", 0.5, 0.5, 0.182], ["C", 0.6667, 0.8333, 0.182], ["C", 0.5, 1.0, 0.182], ["C", 0.6667, 0.3333, 0.182], ["C", 0.8333, 0.6667, 0.182], ["C", 0.8333, 0.1667, 0.182], ["Si", 1.0, 0.5, 0.2241], ["Si", 0.1667, 0.8333, 0.2241], ["Si", 0.0, 0.0, 0.2241], ["Si", 0.1667, 0.3333, 0.2241], ["Si", 0.3333, 0.6667, 0.2241], ["Si", 0.3333, 0.1667, 0.2241], ["Si", 0.5, 0.5, 0.2241], ["Si", 0.6667, 0.8333, 0.2241], ["Si", 0.5, 1.0, 0.2241], ["Si", 0.6667, 0.3333, 0.2241], ["Si", 0.8333, 0.6667, 0.2241], ["Si", 0.8333, 0.1667, 0.2241], ["C", 0.1667, 0.6667, 0.2382], ["C", 0.3333, 0.0, 0.2382], ["C", 0.1667, 0.1667, 0.2382], ["C", 0.3333, 0.5, 0.2382], ["C", 0.5, 0.8333, 0.2382], ["C", 0.5, 0.3333, 0.2382], ["C", 0.6667, 0.6667, 0.2382], ["C", 0.8333, 0.0, 0.2382], ["C", 0.6667, 0.1667, 0.2382], ["C", 0.8333, 0.5, 0.2382], ["C", 0.0, 0.8333, 0.2382], ["C", 0.0, 0.3333, 0.2382], ["H", 0.1667, 0.6667, 0.262], ["H", 0.3333, 0.0, 0.262], ["H", 0.1667, 0.1667, 0.262], ["H", 0.3333, 0.5, 0.262], ["H", 0.5, 0.8333, 0.262], ["H", 0.5, 0.3333, 0.262], ["H", 0.6667, 0.6667, 0.262], ["H", 0.8333, 0.0, 0.262], ["H", 0.6667, 0.1667, 0.262], ["H", 0.8333, 0.5, 0.262], ["H", 0.0, 0.8333, 0.262], ["H", 0.0, 0.3333, 0.262], ["Hf", 0.5179, 0.2102, 0.8308], ["O", 0.8295, 0.6681, 0.6452], ["O", 0.938, 0.0747, 0.899], ["La", 0.7082, 0.4556, 0.7651], ["O", 0.3459, 0.0293, 0.8437], ["O", 0.4907, 0.2536, 0.7897], ["La", 0.0208, 0.0077, 0.7393], ["Hf", 0.1754, 0.5187, 0.6772], ["O", 0.724, 0.2239, 0.9028], ["Hf", 0.6681, 0.0127, 0.6752], ["O", 0.0407, 0.3696, 0.911], ["O", 0.1377, 0.7153, 0.8272], ["O", 0.5033, 0.5046, 0.965], ["O", 0.1329, 0.8479, 0.9051], ["O", 0.3958, 0.1164, 0.7163], ["O", 0.2474, 0.4213, 0.7985], ["O", 0.008, 0.3424, 0.6979], ["O", 0.1804, 0.2385, 0.8486], ["O", 0.7741, 0.8981, 0.7616], ["O", 0.0171, 0.8261, 0.703], ["Hf", 0.6432, 0.6718, 0.9343], ["O", 0.1666, 0.3381, 0.6469], ["O", 0.6733, 0.3415, 0.6473], ["O", 0.3312, 0.6656, 0.9639], ["O", 0.4839, 0.764, 0.8201], ["Hf", 0.109, 0.2081, 0.8062], ["La", 0.2984, 0.9217, 0.6793], ["Hf", 0.3444, 0.3541, 0.8749], ["O", 0.1773, 0.6723, 0.701], ["Hf", 0.0463, 0.2139, 0.9346], ["O", 0.7098, 0.2071, 0.7636], ["La", 0.6363, 0.9944, 0.9287], ["O", 0.4916, 0.993, 0.9632], ["O", 0.6751, 0.687, 0.6997], ["Hf", 0.8569, 0.9167, 0.8673], ["N", 0.5187, 0.3711, 0.8524], ["Hf", 0.6009, 0.7638, 0.7402], ["O", 0.4901, 0.8454, 0.7621], ["Hf", 0.0042, 0.8392, 0.9375], ["O", 0.0021, 0.503, 0.9641], ["O", 0.9691, 0.1941, 0.7703], ["Hf", 0.902, 0.3011, 0.743], ["O", 0.3348, 0.6581, 0.6465], ["Hf", 0.8361, 0.3685, 0.9358], ["N", 0.5069, 0.993, 0.6494], ["Hf", 0.1978, 0.852, 0.8622], ["La", 0.988, 0.7842, 0.8006], ["O", 0.6823, 0.725, 0.8541], ["N", 0.6567, 0.3381, 0.9593], ["O", 0.9088, 0.0636, 0.8298], ["O", 0.3275, 0.1532, 0.6477], ["Hf", 0.0173, 0.1653, 0.6737], ["La", 0.8782, 0.2344, 0.8679], ["O", 0.8276, 0.7803, 0.9079], ["La", 0.7075, 0.0174, 0.797], ["O", 0.3292, 0.7854, 0.8801], ["O", 0.0135, 0.008, 0.9612], ["Hf", 0.8209, 0.3496, 0.6748], ["La", 0.4201, 0.0397, 0.7584], ["O", 0.829, 0.6845, 0.9624], ["O", 0.1839, 0.8124, 0.7603], ["O", 0.5704, 0.4842, 0.9096], ["O", 0.2789, 0.2634, 0.915], ["O", 0.7617, 0.5654, 0.8112], ["O", 0.7021, 0.2066, 0.8314], ["La", 0.51, 0.5473, 0.8134], ["O", 0.8517, 0.987, 0.6955], ["N", 0.8369, 0.1748, 0.6492], ["O", 0.1428, 0.818, 0.6441], ["N", 0.8566, 0.1841, 0.9579], ["O", 0.8439, 0.4718, 0.7118], ["O", 0.3278, 0.1589, 0.9656], ["O", 0.3461, 0.518, 0.6965], ["N", 0.003, 0.4981, 0.7616], ["La", 0.762, 0.56, 0.8706], ["O", 0.9104, 0.5407, 0.9073], ["Hf", 0.5125, 0.665, 0.6725], ["O", 0.1376, 0.0593, 0.7872], ["O", 0.5397, 0.744, 0.9105], ["La", 0.245, 0.6427, 0.7888], ["O", 0.6733, 0.8338, 0.6464], ["O", 0.7203, 0.1784, 0.7031], ["O", 0.991, 0.9916, 0.6462], ["Hf", 0.4985, 0.7644, 0.8652], ["Hf", 0.4659, 0.3257, 0.9423], ["O", 0.0041, 0.4918, 0.6474], ["O", 0.9923, 0.8436, 0.853], ["O", 0.6689, 0.8301, 0.9638], ["Hf", 0.8668, 0.8112, 0.6759], ["O", 0.1415, 0.8107, 0.9637], ["O", 0.5313, 0.8297, 0.7006], ["O", 0.5503, 0.5825, 0.7612], ["N", 0.1543, 0.1798, 0.7048], ["O", 0.3779, 0.5441, 0.8633], ["Hf", 0.0244, 0.6586, 0.7315], ["O", 0.6847, 0.9663, 0.8695], ["La", 0.3853, 0.3021, 0.6882], ["La", 0.1888, 0.6437, 0.9265], ["O", 0.4995, 0.5041, 0.6462], ["O", 0.1807, 0.3377, 0.9656], ["O", 0.8843, 0.6976, 0.7547]]}, "definitions": "The barrier for holes is the channel's valence edge less the insulator's, and that for electrons is the insulator's conduction edge less the channel's. By our own rule, the glass's valence edge passes over one filled level for every 20 anions, which in oxides usually puts it 0.2 to 0.7 eV under the highest, and with nitrogen can put it further. Its conduction edge passes over up to as many empty levels that are spread over fewer than ten atoms.", "run_times": ["r²SCAN and HSE06 on the channel's crystal (8 atoms): 8 s on 16 vCPUs (Intel Xeon).", "melt, quench and vibrations of the glass with PET-MAD, 6 runs (95 atoms): 2,082 to 2,188 s each on 4 vCPUs (AMD EPYC).", "r²SCAN relaxation of the glass in the DFT code, 6 runs (95 atoms): 188 to 1,425 s each on 16 vCPUs (AMD EPYC, Intel Xeon).", "levels of the glass in the DFT code, once with HSE06 and twice with dielectric-dependent PBE0, 6 runs (95 atoms): 432 to 1,003 s each on 16 vCPUs (AMD EPYC, Intel Xeon).", "melt and quench of the insulator on the channel with PET-MAD, 10 runs (269 atoms): 1,125 to 1,647 s each on 16 vCPUs (AMD EPYC).", "r²SCAN relaxation of the stack in the DFT code, 10 runs (365 atoms): 278 to 501 s each on 16 vCPUs (Intel Xeon)."]}